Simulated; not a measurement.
{"conductor": "CuAl2 (θ phase)", "space_group": "I4/mcm (140)", "shape": "a free-standing (110) film with both faces ending in Al that, as cut, lies 1.35 Å above the next layer, of Al", "atoms_in_the_bare_cut's_repeat": "Al6Cu2", "cover_on_the_upper_face": "Cl", "nominal_thickness_nm_at_r²SCAN's_lattice": 0.57, "series": ["The (110) films of CuAl2 (θ phase) with both faces ending in Al that, as cut, lies 1.35 Å above the next layer, of Al, with Cl on the upper face", "Covers on the 0.57 nm (110) film of CuAl2 (θ phase) with both faces ending in Al that, as cut, lies 1.35 Å above the next layer, of Al"], "about": "The ballistic conductance counts the channels that are open along the current, with the atoms at rest. It's the most that this perfect periodic structure could pass, with ideal contacts, and isn't a resistivity: a real line conducts far less once it's longer than a mean free path, and roughness can scatter its surface's states most.", "method": "Plane-wave PAW DFT in VASP, in r²SCAN, PBEsol and RPBE, at 450 eV, with the datasets Al, Cl and Cu, about 13 Å of vacuum and no dipole correction. The structure is r²SCAN's, and in PBEsol and RPBE it's scaled evenly to that method's own bulk volume, without being relaxed again. The self-consistent run, which gives the work function, has a Gaussian smearing of 0.06 eV, and k-points that span 60 Å or more. In its fixed potential we took the bands and their slopes at 1800 k-points in r²SCAN, on a mesh that is 3 times as fine near the Fermi level. Our own script then continued each level linearly across its cell of that mesh, found the chemical potential at 300 K, and averaged the number of open channels over the electrons' energies. The bulk's values are calculated likewise, along the same direction. The nominal thickness is that of a layer that holds the conductor's atoms at the bulk's mean volume for an atom. The adsorption energy is over the bare film and half of a molecule of Cl2, at 0 K and with no zero-point energy, so a negative one binds. 1 fΩ m² is 10⁻¹⁵ Ω m², and one quantum is 77.5 µS.", "structure_found_by": "It's a flat cut through the crystal. It keeps r²SCAN's bulk lattice along its plane, in the shortest repeat. PBEsol relaxed all its atoms, both as cut and from a shaken start with no symmetry. The shaken one ended no lower, to within 5 meV, so r²SCAN then relaxed the other. Longer repeats and other packings weren't searched, so it needn't be the lowest form, and a real film might reconstruct or break up. One Cl atom in each repeat was then set on the upper face at 6 places in turn, and the whole film was shaken and relaxed in PBEsol. Those ended up to 0.56 eV apart, and r²SCAN relaxed the lowest, in any symmetry that it nearly had and that cost it no energy. Other coverages, other orders and starts beneath the face weren't tried. The cover has one atom in each repeat of the bare film, or 4.9 per nm². It's perfectly ordered, so it changes the bands but scatters nothing. Its atoms lie 4.8 Å apart, in rows that are 4.2 Å apart and run at 0° to [001] and 61° to [1-1-1]. r²SCAN's relaxation has 0.1 eV of smearing, and k-points that span 40 Å or more. With those it also tried a start with parallel moments and one with mixed signs. No moment of 0.1 μB stayed that lowers the cell by 3 meV, so the final runs start with no spin.", "tests": "Our sums gave free electrons' exact conductance within 1% in one, two and three dimensions, but they can miscount at a node or a small gap, usually upwards, unless the mesh there is very fine. Several metals' bulk conductances are within about 1% of those that a second code, our DFT code, gave by another method, and CoSi's and CuAl2's within 3%. A finer mesh moved most tested bulks' by at most about 1%. In seven films, of Cu, Ru, Mo, NiAl, MoP, CoSi and NbAs, a cutoff of 600 eV, 5 Å more vacuum, denser k-points or a finer mesh for the bands moved r²SCAN's conductance by at most 1.1%, its excess energy by 0.4% and its work function by 0.03 eV (0.7%). ", "lab_check": "The conductance hasn't been checked against measurements. The work functions missed our check, on 24 clean faces of ten elements, in films of 1.5 nm or more, against Derry, Kern and Worth's recommended values (as arXiv:1902.07811 quotes them). On average r²SCAN's were 0.28 eV (5.9%) off, PBEsol's 0.20 eV (4.2%) and RPBE's 0.41 eV (8.7%), mostly too low, where our mark was 5%. Their changes between faces were 38 to 43% off, against a mark of 35%, though about 89% had the right sign.", "results": {"r²SCAN": {"ballistic_conductance_along": {"[001]": {"in_quanta_of_2e2_over_h_per_nm_of_width": 4.5, "per_area_of_the_cross_section_per_fOhm_m2": 0.617, "the_bulk's_per_fOhm_m2": 1.11, "over_the_bulk's": 0.554, "over_the_bare_film's": 0.714, "quanta_with_the_chemical_potential_shifted_by_eV": {"-0.2": 3.14, "-0.1": 4.08, "+0.1": 4.07, "+0.2": 3.03}, "conductivity_over_the_bulk's_if_all_states_had_one_lifetime": 0.258}, "[1-1-1]": {"in_quanta_of_2e2_over_h_per_nm_of_width": 5.85, "per_area_of_the_cross_section_per_fOhm_m2": 0.802, "the_bulk's_per_fOhm_m2": 0.955, "over_the_bulk's": 0.84, "over_the_bare_film's": 0.812, "quanta_with_the_chemical_potential_shifted_by_eV": {"-0.2": 4.83, "-0.1": 5.64, "+0.1": 5.19, "+0.2": 3.29}, "conductivity_over_the_bulk's_if_all_states_had_one_lifetime": 0.61}}, "density_of_states_at_the_chemical_potential_per_eV_and_atom_of_the_conductor": 0.456, "the_bulk's_density_of_states": 0.309, "mean_of_the_two_faces'_work_functions_eV": 4.46, "adsorption_energy_eV_per_atom": -2.59}, "PBEsol": {"lengths_scaled_by": 1.0025, "ballistic_conductance_along": {"[001]": {"in_quanta_of_2e2_over_h_per_nm_of_width": 4.71, "per_area_of_the_cross_section_per_fOhm_m2": 0.644, "the_bulk's_per_fOhm_m2": 1.14, "over_the_bulk's": 0.564, "over_the_bare_film's": 0.692, "quanta_with_the_chemical_potential_shifted_by_eV": {"-0.2": 3.2, "-0.1": 4.13, "+0.1": 4.48, "+0.2": 3.8}, "conductivity_over_the_bulk's_if_all_states_had_one_lifetime": 0.264}, "[1-1-1]": {"in_quanta_of_2e2_over_h_per_nm_of_width": 6.07, "per_area_of_the_cross_section_per_fOhm_m2": 0.83, "the_bulk's_per_fOhm_m2": 0.983, "over_the_bulk's": 0.844, "over_the_bare_film's": 0.774, "quanta_with_the_chemical_potential_shifted_by_eV": {"-0.2": 4.9, "-0.1": 5.68, "+0.1": 5.74, "+0.2": 4.11}, "conductivity_over_the_bulk's_if_all_states_had_one_lifetime": 0.621}}, "density_of_states_at_the_chemical_potential_per_eV_and_atom_of_the_conductor": 0.478, "the_bulk's_density_of_states": 0.327, "mean_of_the_two_faces'_work_functions_eV": 4.44, "adsorption_energy_eV_per_atom": -2.45}, "RPBE": {"lengths_scaled_by": 1.0202, "ballistic_conductance_along": {"[001]": {"in_quanta_of_2e2_over_h_per_nm_of_width": 4.75, "per_area_of_the_cross_section_per_fOhm_m2": 0.639, "the_bulk's_per_fOhm_m2": 1.13, "over_the_bulk's": 0.566, "over_the_bare_film's": 0.727, "quanta_with_the_chemical_potential_shifted_by_eV": {"-0.2": 3.2, "-0.1": 4.07, "+0.1": 4.72, "+0.2": 4.15}, "conductivity_over_the_bulk's_if_all_states_had_one_lifetime": 0.262}, "[1-1-1]": {"in_quanta_of_2e2_over_h_per_nm_of_width": 6.04, "per_area_of_the_cross_section_per_fOhm_m2": 0.812, "the_bulk's_per_fOhm_m2": 0.971, "over_the_bulk's": 0.836, "over_the_bare_film's": 0.813, "quanta_with_the_chemical_potential_shifted_by_eV": {"-0.2": 4.82, "-0.1": 5.6, "+0.1": 6.01, "+0.2": 4.71}, "conductivity_over_the_bulk's_if_all_states_had_one_lifetime": 0.608}}, "density_of_states_at_the_chemical_potential_per_eV_and_atom_of_the_conductor": 0.481, "the_bulk's_density_of_states": 0.335, "mean_of_the_two_faces'_work_functions_eV": 4.41, "adsorption_energy_eV_per_atom": -2.21}}, "agreement_on_the_conductance_per_area": {"[001]": {"range_across_methods_as_percent_of_their_mean": 4, "it_is": "below the bulk's in every method"}, "[1-1-1]": {"range_across_methods_as_percent_of_their_mean": 3, "it_is": "below the bulk's in every method"}}, "inside_the_film": {"about": "In r²SCAN. The shares of the conductance along [001] weigh each state by its projections on the atoms' spheres, which favour d orbitals.", "layers": 5, "spacings_of_the_top_layers_in_the_bulk_and_here_A": [[1.349, 1.398], [0.77, 0.647], [0.77, 0.99]], "the_cover": {"atoms_per_nm2": 4.9, "height_over_the_conductor's_highest_atom_A": 1.81, "bonds_within_1.25_times_its_shortest_A": {"Al": [2.34, 2.34]}, "percent_of_the_conductance": 6.0}, "percent_of_the_conductance_by_layer_from_the_top": [["Al2", 17.6], ["Al", 5.6], ["Cu2", 41.9], ["Al", 7.9], ["Al2", 20.9]]}, "structure_in_r²SCAN": {"repeat_A": [[4.7938, 0.0, 0.0], [2.3969, 4.2391, 0.0]], "currents'_directions": {"[001]": [1.0, 0.0, 0.0], "[1-1-1]": [0.492, -0.87, 0.0]}, "atoms_A": [["Al", 2.467, 3.332, 7.364], ["Al", 2.522, 0.607, 7.364], ["Al", 4.891, 1.969, 8.54], ["Cu", 6.09, 4.089, 9.576], ["Cu", 3.693, 4.089, 9.483], ["Al", 2.494, 1.969, 10.177], ["Al", 4.863, 3.248, 11.575], ["Al", 0.126, 0.691, 11.575], ["Cl", 1.296, 4.089, 13.384]]}, "run_times": ["r²SCAN relaxation of a bulk crystal, in VASP, 4 runs (1 to 6 atoms): 12 to 274 s each on 16 vCPUs (AMD EPYC).", "r²SCAN bands of a bulk crystal, in VASP (6 atoms): 454 s on 32 vCPUs (AMD EPYC).", "PBEsol relaxation of a bulk crystal, in VASP, 4 runs (1 to 6 atoms): 6 to 126 s each on 16 vCPUs (AMD EPYC).", "PBEsol bands of a bulk crystal, in VASP (6 atoms): 163 s on 32 vCPUs (AMD EPYC).", "RPBE relaxation of a bulk crystal, in VASP, 4 runs (1 to 6 atoms): 6 to 134 s each on 16 vCPUs (AMD EPYC).", "RPBE bands of a bulk crystal, in VASP (6 atoms): 176 s on 32 vCPUs (Intel Xeon).", "PBEsol relaxation of a film, in VASP, 9 runs (8 to 9 atoms): 101 to 1,423 s each on 16 vCPUs (AMD EPYC).", "r²SCAN relaxation of a film, in VASP, 2 runs (8 to 9 atoms): 445 to 1,438 s each on 16 vCPUs (AMD EPYC).", "r²SCAN single point of a film, in VASP, 5 runs (8 to 9 atoms): 288 to 1,142 s each on 16 vCPUs (AMD EPYC, Intel Xeon).", "r²SCAN bands of a film, in VASP, 2 runs (8 to 9 atoms): 3,696 to 6,623 s each on 16 vCPUs (AMD EPYC, Intel Xeon).", "r²SCAN single point of a bulk crystal, in VASP, 2 runs (1 to 6 atoms): 20 to 382 s each on 16 vCPUs (AMD EPYC).", "PBEsol bands of a film, in VASP, 2 runs (8 to 9 atoms): 1,543 to 3,739 s each on 16 vCPUs (AMD EPYC, Intel Xeon).", "PBEsol single point of a bulk crystal, in VASP, 2 runs (1 to 6 atoms): 5 to 424 s each on 16 vCPUs (AMD EPYC).", "RPBE bands of a film, in VASP, 2 runs (8 to 9 atoms): 1,400 to 5,706 s each on 16 vCPUs (AMD EPYC, Intel Xeon).", "RPBE single point of a bulk crystal, in VASP, 2 runs (1 to 6 atoms): 37 to 441 s each on 16 vCPUs (AMD EPYC).", "PBEsol relaxation of a film, in VASP, which ended unfinished (9 atoms): 1,308 s on 16 vCPUs (AMD EPYC).", "r²SCAN relaxation of a molecule, in VASP, 2 runs (2 atoms): 20 to 36 s each on 16 vCPUs (Intel Xeon).", "r²SCAN single point of a molecule, in VASP (2 atoms): 18 s on 16 vCPUs (AMD EPYC).", "PBEsol single point of a film, in VASP (8 atoms): 132 s on 16 vCPUs (AMD EPYC).", "PBEsol relaxation of a molecule, in VASP, 2 runs (2 atoms): 10 to 11 s each on 16 vCPUs (Intel Xeon).", "PBEsol single point of a molecule, in VASP (2 atoms): 6 s on 16 vCPUs (Intel Xeon).", "RPBE single point of a film, in VASP (8 atoms): 136 s on 16 vCPUs (AMD EPYC).", "RPBE relaxation of a molecule, in VASP, 2 runs (2 atoms): 8 to 14 s each on 16 vCPUs (AMD EPYC).", "RPBE single point of a molecule, in VASP (2 atoms): 9 s on 16 vCPUs (AMD EPYC)."]}